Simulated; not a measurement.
{"formula": "Na2BaPa2O7", "space_group": "I4/mmm", "property": "band gap under pressure", "method": {"name": "r²SCAN, from cells of slightly less and more volume with the shape and atoms relaxed, at 0 K", "program": "dft", "known_error": "In our tests of r²SCAN on nine mostly stiff crystals without moments, the gap's dE/d ln V was on average 1.0 eV from the measured one and its dE/dP 7 meV per GPa, though a soft crystal's error per GPa can be many times that."}, "notes": ["The slopes leave out spin–orbit coupling, which can change them.", "The remaining notes are on the crystal's structure and ground state.", "Few compounds of Pa have been made, so a missing competing phase is likelier than usual.", "Where empty 5f levels set the gap, that in r²SCAN can be far narrower than a hybrid functional's, and we haven't tested it against measurement.", "With spin–orbit coupling a gap in r²SCAN is usually too narrow, so it needn't be nearer the real one than the gap without."], "caution": "Some of these results are doubtful; see the notes after them.", "values": {"gap_slope_with_pressure_meV_per_GPa": 5.6, "gap_slope_with_log_volume_eV": -0.44, "least_direct_gap_slope_with_log_volume_eV": -0.17, "hydrostatic_bulk_modulus_GPa": 78.3}, "structure": {"cell": {"a": 4.398, "c": 20.338}, "sites": [["Na", "4d", 0, 0.5, 0.25], ["Ba", "2a", 0, 0, 0], ["Pa", "4e", 0, 0, 0.391], ["O", "2b", 0, 0, 0.5], ["O", "4e", 0, 0, 0.2901], ["O", "8g", 0, 0.5, 0.0969]], "relaxed_in": "r²SCAN", "starting_structure": "a calculated one from the Alexandria database"}, "ground_state": {"method": "r²SCAN", "program": "dft", "energy_above_hull_meV_per_atom": 7, "band_gap_eV": 3.58, "band_gap_with_spin_orbit_eV": 3.03, "magnetic_order": "none"}, "notes_on_the_results": {"notes": ["With 2% less and more volume (steps of 0.02 in ln V), and the shape and atoms relaxed, the pressure changes by +1.60 and −1.53 GPa, which is a bulk modulus of 78.3 GPa. Each 1% of volume changes a by 0.13% and c by 0.74%.", "The r²SCAN gap changes by +7 meV when squeezed and by −10 meV when stretched, so dE/d ln V is −0.44 eV and dE/dP is 5.6 meV per GPa.", "The least direct gap changes by +1 meV when squeezed and by −5 meV when stretched, so its dE/d ln V is −0.17 eV and its dE/dP is 2.2 meV per GPa. The two sides differ, so that slope is rough.", "A slope of under 1 eV in the volume is within the method's error, so even its sign is unsure."]}, "run_times": {"this_property": ["r²SCAN relaxation in a fixed cell, 5 runs (12 atoms, 243 k-points): from 9 s (4 steps) to 19 s (6 steps) on 16 vCPUs (Intel Xeon), summing to 71 s.", "r²SCAN single point with band energies, 3 runs (12 atoms, bands at 27 k-points): from 19 s (64 k-points) to 19 s (75 k-points) on 4 vCPUs (Intel Xeon), summing to 57 s.", "Together these used 23 vCPU-minutes."]}}